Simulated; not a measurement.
{"formula": "KYb(C2O4)2·4H2O", "space_group": "C2/c", "property": "electric field gradients and quadrupole couplings", "method": {"name": "r²SCAN+rVV10", "program": "dft", "known_error": "In our tests on 74 crystals, none a known magnet or with a U, 83 quadrupole couplings lay typically 10% from the measured ones, but small ones can be far off, and in four salts with nearly degenerate d orbitals Fe's Mössbauer splittings were mostly 1.6 to 3 times too large."}, "notes": ["The gradients are for atoms at rest. Vzz is the tensor's principal value of largest size. A coupling is the size of eQVzz/h, for the isotope's tabulated quadrupole moment Q (Stone, IAEA, INDC(NDS)-0833, 2021). A site's number counts its element's sites in the structure's order.", "Spin–orbit coupling is left out, which can move the gradients at and beside Yb. In our tests it moved some heavy elements' by next to nothing, and Bi's in Bi₂Se₃ by over half.", "The gradients are those of the magnetic state, whose order, uneven filling of the orbitals or slight distortion can give a site a gradient or an asymmetry that the structure's symmetry forbids. Where it makes a site's atoms differ, the largest is given. An NQR line leaves out the hyperfine field of that order, which would split it.", "Our tests had no ²H. Where water or a CH₃, NH₃ or NH₄ group turns, a measured coupling is an average, and can be far smaller.", "The remaining notes are on the crystal's structure and ground state.", "r²SCAN binds trivalent Yb too weakly, by about 0.6 eV for each Yb atom beyond its usual error, and divalent YbCl₂ by 0.4, in our tests against measurement. It also puts Yb's filled 4f levels too high, which narrows the gap of a compound of divalent Yb or closes it.", "Beside the open 4f shell of trivalent Ce, Eu or Yb, the gap in r²SCAN+rVV10 usually opens at the 4f levels, and was 4 to 8 times too narrow in our tests on five oxides.", "With spin–orbit coupling a gap in r²SCAN+rVV10 is usually too narrow, so it needn't be nearer the real one than the gap without.", "r²SCAN+rVV10 can choose the wrong magnetic order, or give one to a crystal that really has none."], "caution": "Some of these results are doubtful; see the notes after them.", "structure": {"cell": {"a": 15.271, "b": 8.665, "c": 11.238, "beta": 132.36}, "sites": [["K", "4e", 0, 0.1265, 0.25], ["Yb", "4e", 0, 0.6274, 0.25], ["H", "8f", 0.1052, 0.1499, 0.0963], ["H", "8f", 0.1743, 0.006, 0.6667], ["H", "8f", 0.2373, 0.2604, 0.6538], ["H", "8f", 0.2476, 0.3801, 0.417], ["C", "8f", 0.0127, 0.4188, 0.0357], ["C", "8f", 0.2272, 0.167, 0.9711], ["O", "8f", 0.0144, 0.3118, 0.9616], ["O", "8f", 0.0298, 0.4068, 0.1606], ["O", "8f", 0.1182, 0.1512, 0.8571], ["O", "8f", 0.1628, 0.0932, 0.1964], ["O", "8f", 0.1961, 0.1698, 0.5844], ["O", "8f", 0.196, 0.438, 0.9549]], "relaxed_in": "r²SCAN+rVV10", "starting_structure": "a measured one from the Crystallography Open Database"}, "values": {"sites": {"K": {"Vzz_1e21_V_per_m2": -1.44, "asymmetry": 0.41, "Vzz_axis": "along b", "isotope": "39K", "quadrupole_coupling_size_MHz": 2.1, "highest_NQR_line_MHz": 1.08}, "Yb": {"Vzz_1e21_V_per_m2": null}, "H1": {"Vzz_1e21_V_per_m2": 3.75, "asymmetry": 0.12, "isotope": "2H", "quadrupole_coupling_size_MHz": 0.259, "highest_NQR_line_MHz": 0.202}, "H2": {"Vzz_1e21_V_per_m2": 3.46, "asymmetry": 0.13, "isotope": "2H", "quadrupole_coupling_size_MHz": 0.239, "highest_NQR_line_MHz": 0.187}, "H3": {"Vzz_1e21_V_per_m2": 3.45, "asymmetry": 0.13, "isotope": "2H", "quadrupole_coupling_size_MHz": 0.238, "highest_NQR_line_MHz": 0.186}, "H4": {"Vzz_1e21_V_per_m2": 3.9, "asymmetry": 0.11, "isotope": "2H", "quadrupole_coupling_size_MHz": 0.269, "highest_NQR_line_MHz": 0.209}, "C1": {"Vzz_1e21_V_per_m2": 3.78, "asymmetry": 0.3}, "C2": {"Vzz_1e21_V_per_m2": 3.81, "asymmetry": 0.29}, "O1": {"Vzz_1e21_V_per_m2": -11.4, "asymmetry": 0.64, "isotope": "17O", "quadrupole_coupling_size_MHz": 7.04, "highest_NQR_line_MHz": 1.98}, "O2": {"Vzz_1e21_V_per_m2": -12.2, "asymmetry": 0.46, "isotope": "17O", "quadrupole_coupling_size_MHz": 7.56, "highest_NQR_line_MHz": 2.19}, "O3": {"Vzz_1e21_V_per_m2": -12.5, "asymmetry": 0.43, "isotope": "17O", "quadrupole_coupling_size_MHz": 7.71, "highest_NQR_line_MHz": 2.24}, "O4": {"Vzz_1e21_V_per_m2": -13.5, "asymmetry": 0.81, "isotope": "17O", "quadrupole_coupling_size_MHz": 8.37, "highest_NQR_line_MHz": 2.28}, "O5": {"Vzz_1e21_V_per_m2": -13.3, "asymmetry": 0.87, "isotope": "17O", "quadrupole_coupling_size_MHz": 8.22, "highest_NQR_line_MHz": 2.22}, "O6": {"Vzz_1e21_V_per_m2": -11.6, "asymmetry": 0.6, "isotope": "17O", "quadrupole_coupling_size_MHz": 7.2, "highest_NQR_line_MHz": 2.03}}}, "ground_state": {"method": "r²SCAN+rVV10", "program": "dft", "energy_above_hull_meV_per_atom": 33, "magnetic_order": "antiferromagnetic", "kind_of_order_is_decided_in_this_method": false}, "notes_on_the_results": {"notes": ["In 10²¹ V/m², Vzz comes out as +6.96 (asymmetry 0.33) at Yb. That isn't given as a value, since the f shell may be partly filled, and this calculation can't be relied on for which of its orbitals are filled.", "Where the asymmetry is near 1, Vzz's sign and axis say little.", "The remaining notes are on the crystal's structure and ground state.", "The crystal's relaxation began in space group I4_1/a with 52 atoms in the primitive cell, and didn't keep that symmetry.", "The magnetic order is undecided, since the lowest states are too close to rank with confidence.", "The gap depends on the order: in r²SCAN+rVV10 and on the same k-points, another state, with a net moment of 1.0 μB per formula unit, has a gap that is 0.13 eV narrower."]}, "run_times": {"this_property": ["r²SCAN+rVV10 single point with electric field gradients (52 atoms, 96 k-points, spin-polarised): 4.0 min on 16 vCPUs (AMD EPYC)."]}}